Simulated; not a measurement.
{"formula": "BaCa2LaAu4", "space_group": "R-3m", "property": "optical response and colour of a metal", "method": {"name": "r²SCAN", "program": "dft", "known_error": "In our tests on 21 metals, its reflectance near 633 nm missed the measured one by 4 percentage points in the median, but by 19 to 28 in copper, TiN and AuAl₂, and in an earlier test by 38 in VN."}, "notes": ["The spectrum is that of independent particles, without local fields or spin–orbit coupling. The free electrons' damping isn't calculated, but taken as 0.1 eV. The transitions between bands are smeared by 0.1 eV, and their lifetimes, which would smooth peaks and dips, are left out.", "A reflectance is a flat surface's at normal incidence, and the colour is that of its mirror reflection in daylight. They and ε are means over polarisations. The film is free-standing and has that mean ε, and the sunlight is AM1.5G. The sphere is far smaller than the wavelength, and a value for a range is a mean over photon energy. The dip is the lowest clear local minimum from 390 to 750 nm, and its place is only rough.", "r²SCAN puts the filled d bands of Au too high, so any transitions from them begin too low, in a true metal by some tenths of an eV. r²SCAN misplaces the f levels of La, so the transitions from or to them are unreliable.", "The lowest plasmon is taken as the first energy at which ε₁ rises through zero with an ε₂ under 2, or under 5 if that zero is sharp. The strongest peak of energy loss can lie far higher."], "structure": {"cell": {"a": 5.156, "c": 28.354}, "sites": [["Ba", "3a", 0, 0, 0], ["Ca", "6c", 0, 0, 0.2439], ["La", "3b", 0, 0, 0.5], ["Au", "6c", 0, 0, 0.124], ["Au", "6c", 0, 0, 0.3925]], "relaxed_in": "r²SCAN", "starting_structure": "a calculated one from the Alexandria database"}, "values": {"unscreened_plasma_energy_of_free_electrons_eV": 4.03, "least_unscreened_plasma_energy_over_polarisations_eV": 2.83, "polarisation_of_plasmon_and_onset": "across c", "lowest_plasmon_eV": 2.63, "interband_onset_eV": null, "width_of_clear_window_above_plasmon_eV": 0.0, "reflectance_percent": {"450 nm": 20, "550 nm": 53, "633 nm": 70, "650 nm": 69}, "permittivity_at_633_nm": {"ε1": -8.9, "ε2": 7.4}, "dip_in_reflectance": {"wavelength_nm": 450, "reflectance_percent": 20}, "interband_ε2": {"0.5 eV": 51, "0.75 eV": 37, "1 eV": 23, "1.25 eV": 19, "1.5 eV": 13, "2 eV": 6.2, "3 eV": 6.5, "5 eV": 6.1}, "plasmonic_quality_−ε1/ε2_at_633_nm": 1.2, "colour_CIELAB": {"L*": 79, "a*": 7, "b*": 40, "C*": 40}, "sunlight_absorbed_by_an_opaque_piece_percent": 40, "daylight_through_a_10_nm_film_percent": 62, "width_of_hyperbolic_range_eV": 0.0, "absorption_of_a_small_sphere_in_water_um2_per_um3": {"400 to 700 nm": 34, "700 to 1350 nm": 6.9}, "mean_interband_ε2_from_800_to_2500_nm": 27}, "ground_state": {"method": "r²SCAN", "program": "dft", "energy_above_hull_meV_per_atom": 51, "magnetic_order": "none"}, "notes_on_the_results": {"notes": ["The free electrons' plasma energy is 4.03 eV (4.5 across c and 2.8 along c). The plasmon is given for light polarised across c, where the crystal conducts best. With the transitions between bands, the lowest plasmon lies at 2.63 eV, where that polarisation's ε₁ rises through zero and ε₂, with the free electrons' part, is 2.8. With such a loss a zero counts only if its width is under a fifth of its energy, and this one's width is 0.51 eV. By axis, the lowest plasmons are: 2.63 eV across c and none under 8 eV (a zero at 0.49 eV is too damped) along c.", "Up to 8 eV, the mean ε₂ of the transitions between bands has local peaks of 7.8 at 3.3 eV and 5.1 at 7.1 eV. For light polarised across c, the ε₂ of the transitions between bands is already over 1 at 0.3 eV, the lowest energy that is looked at, so no onset is given. It is over 1 at the plasmon, so no clear window, in which it would stay under 1, opens there.", "At 633 nm, depending on the polarisation, it reflects 73% across c and 64% along c, a contrast of 8 points by the unrounded values.", "Between 0.5 and 5 eV, a small sphere of it in water absorbs with its most prominent peak at 2.25 eV, where its cross-section for each volume is 65 μm² per μm³ and ε is −3.6 + 3.5i for the polarisation that absorbs most. The sphere's plasmon needs ε₁ near −3.5 and a small ε₂.", "From 3.26 eV to 4.30 eV, ε₁ is negative for one polarisation and positive for another, and that is the widest of several such stretches. But to count as hyperbolic it has to be larger in size than ε₂ in both, and no such range is 0.05 eV wide. Within that stretch it comes nearest at 3.72 eV, where ε is 1.8 + 6.5i across c and −1.7 + 7.2i along c."]}, "run_times": {"this_property": ["r²SCAN single point with independent-particle optics (8 atoms, 338 k-points, 169-point k-mesh for the optics, 147 bands, k·p interpolation between the k-points): 89 s on 4 vCPUs (AMD EPYC)."]}}